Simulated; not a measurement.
{"formula": "KNpB12", "space_group": "Fm-3m", "property": "Mössbauer parameters", "of": {"nucleus": "237Np"}, "method": {"name": "r²SCAN", "program": "dft", "known_error": "In our tests its isomer shifts missed 6 measured ones by 6 mm/s on average, of a range of 92."}, "notes": ["The parameters are for atoms at rest. They are calculated with harder PAW data than usual. Velocities are for the γ ray of 59.54 keV. The coupling is eQVzz, for the ground level's tabulated quadrupole moment Q of +3886 mb (Stone, IAEA, INDC(NDS)-0833, 2021).", "The isomer shift is against NpAl₂, from the density at the nucleus by a straight line that is fitted to the measured shifts of 6 sites. So few sites, of which only one is in a metal, make the known error itself unsure. The one of Np(VI) was missed by 16 mm/s when it was left out of the fit. We haven't compared this nucleus's calculated couplings with measured ones.", "Spin–orbit coupling is left out, which can move the gradients at and beside Np. In our tests it moved some heavy elements' by next to nothing, and Bi's in Bi₂Se₃ by over half.", "The gradients are those of the magnetic state, whose order, uneven filling of the orbitals or slight distortion can give a site a gradient or an asymmetry that the structure's symmetry forbids.", "The remaining notes are on the crystal's structure and ground state.", "A partly filled 5f shell has several states in r²SCAN, and a calculation can end in one that is up to 0.1 eV per atom above the lowest, with another gap and another ranking of the magnetic orders. In our tests, r²SCAN's volumes for metals with moments on uranium, plutonium or americium ran from 6% too small to 15% too large.", "The ground state's moments on neptunium are the spins alone, without the orbital moments that spin–orbit coupling brings. The real moments on neptunium, and their order, may be quite different, and in many such metals they vanish.", "DFT can miss strong correlation in the 5f bands of neptunium, so the real states at the Fermi level may be quite different.", "r²SCAN can give a metal moments that are too large, or that the real one lacks, and can choose the wrong order."], "caution": "The crystal's structure or ground state is in some doubt; see the notes after the results.", "structure": {"cell": {"a": 8.322}, "sites": [["K", "4a", 0, 0, 0], ["Np", "4b", 0.5, 0.5, 0.5], ["B", "48g", 0.1011, 0.25, 0.25]], "relaxed_in": "r²SCAN", "starting_structure": "a calculated one from the Alexandria database"}, "values": {"sites": {"Np": {"isomer_shift_mm_per_s": 35, "quadrupole_coupling_mm_per_s": null}}}, "ground_state": {"method": "r²SCAN", "program": "dft", "energy_above_hull_meV_per_atom": 0, "magnetic_order": "antiferromagnetic", "kind_of_order_is_decided_in_this_method": false}, "notes_on_the_results": {"notes": ["At Np the calculation gives a quadrupole coupling eQVzz of +6.70 mm/s, from Vzz = +3.42 along ⟨111⟩ and η = 0, with Vzz in 10²¹ V/m².", "No quadrupole coupling is given as a value, since the f shell may be partly filled, and this calculation can't be relied on for which of its orbitals are filled.", "No hyperfine field is given, since at Np it usually comes mostly from the 5f electrons' orbital moment, which needs spin–orbit coupling.", "The structure's symmetry would allow no gradient at Np, but the magnetic order, or a distortion too slight to be shown, breaks that symmetry.", "The remaining notes are on the crystal's structure and ground state.", "Its orders lie further apart than couplings of spins could put them, mostly by their fillings of the 5f orbitals, so the order is in doubt."]}, "run_times": {"this_property": ["r²SCAN single point with electric field gradients, 2 runs (28 atoms, spin-polarised, 800 eV cutoff): 34 s (196 k-points) and 50 s (392 k-points) on 16 vCPUs (AMD EPYC)."]}}